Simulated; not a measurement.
{"formula": "Mg2SiSe4", "space_group": "Pnma", "property": "point defect", "of": {"defect": "Al on Mg's site", "site": ["Mg", "4a", 0, 0, 0]}, "method": {"name": "r²SCAN supercell at one k-point, searched from several starting structures in PBEsol, corrected for its size, and set against HSE06's band edges", "program": "VASP 6.6.1, with our DFT code for the band edges and the permittivity, and pydefect 0.10.1 for the correction", "known_error": "Twenty donors' levels were 0.15 eV from measured ones on average, but the seven deeper than 0.1 eV were 0.4 off and the worst 1.4; formation energies were 0.5 eV off for Schottky and Frenkel pairs, nearly all in halides, and a like calculation of neutral oxygen vacancies was 0.8 eV off."}, "notes": ["The remaining notes are on the crystal's structure and ground state.", "The gap in r²SCAN is typically 20 to 30% too narrow, by our tests."], "caution": "Some of these results are doubtful; see the notes after them.", "values": {"host_band_gap_eV": 3.07, "stable_charges": [1, 0], "further_charges_may_be_stable": true, "transition_levels": [{"charges": "+1/0", "above_valence_band_eV": null, "below_conduction_band_eV": null}], "formation_energy_with_fermi_level_at_valence_band_top_eV": {"+1": -0.96, "0": null, "-1": 4.73, "-2": 8.18, "-3": 11.54}, "formation_energy_with_fermi_level_in_mid_gap_eV": 0.57, "growth_for_these_energies": {"favours_the_defect": "most", "chemical_potentials_from_elements_at_0_K_eV": {"Al": -1.4, "Mg": -2.22}, "in_equilibrium_with": ["elemental Si", "solid SiSe₂ (structure by analogy)", "solid MgAl₂Se₄ (structure by analogy)"]}, "unpaired_electrons": {"+1": 0, "0": 1}}, "structure": {"cell": {"a": 13.405, "b": 7.831, "c": 6.254}, "sites": [["Mg", "4a", 0, 0, 0], ["Mg", "4c", 0.2318, 0.25, 0.4939], ["Si", "4c", 0.4111, 0.25, 0.9045], ["Se", "4c", 0.0677, 0.25, 0.7431], ["Se", "4c", 0.4076, 0.25, 0.2646], ["Se", "8d", 0.1673, 0.5212, 0.2491]], "relaxed_in": "r²SCAN", "starting_structure": "a calculated one from the Materials Project"}, "ground_state": {"method": "r²SCAN", "program": "our DFT code", "energy_above_hull_meV_per_atom": 0, "magnetic_order": "none"}, "notes_on_the_results": {"notes": ["Charges from +1 to −3 were calculated, in a supercell of 56 atoms whose images lie 10.0 Å apart. There, at one mean-value k-point, away from Γ, VASP relaxed 19 defect structures with PBEsol, and then, with r²SCAN, the best at each charge that the defect held. A relaxation stops, often at its first step in the second functional, once it is predicted to gain under 4 meV more in the first or 8 meV in the second, and that gain is counted. One that runs out of steps may have up to 50 meV left. The size correction (after Kumagai and Oba) uses a static permittivity of 9.4 to 10.7 by axis. Of two sites it is on the one that is lowest at a charge of +1, by 0.26 eV in PBEsol. Its other charges were started only there, and on another site its levels may differ.", "Aligned by the mean electrostatic potential, HSE06's valence-band top lies 0.35 eV below r²SCAN's, and its conduction-band bottom 0.11 eV above r²SCAN's, whose gap is 2.61 eV with the supercell's settings. Unless it is said below, a deep level stays put while those edges move, so its depth changes by that edge's shift.", "It isn't known whether the defect can turn negative.", "At a charge of +1, it has 6 Se at 2.57 to 2.65 Å, where Mg had 6 Se at 2.69 to 2.74 Å. At a charge of 0 the defect has the localised electron. 31% of its orbital is on one Al, with 30% in all on four Se nearby. The Al's 6 bonds to Se, of 2.57 to 2.65 Å, lengthen by between 0.04 and 0.11 Å.", "At a charge of −1 it or the atoms near it can rearrange, but the best such structure that was found misses being stable by 0.08 eV where it comes nearest: it has 6 Se at 2.41 to 2.75 Å, where Mg had 6 Se at 2.69 to 2.74 Å.", "The following capture's numbers are only for information, and aren't settled, since the energy of one of its two charges isn't. At a charge of 0 the defect can capture a hole from the valence-band top, which frees 2.55 eV. The atoms then move, by 2.6 amu^½ Å in mass-weighted distance, and give 0.40 eV to phonons, so the emission peaks at 2.15 eV. Of that relaxation, 0.14 eV is the correction for the cell's size, mostly for the ions' polarisation beyond it. The motion and its forces are only those within the cell. By the forces that set off that motion, the phonons' mean energy is 27 meV, and so the Huang–Rhys factor is 15. That makes the band 0.25 eV wide at half its height in the cold, and 0.35 eV at 300 K. The two states' parabolas cross 2.9 eV up, which is the classical barrier to capture without light. Any error in HSE06's gap passes into these energies.", "At a charge of 0 the electron is loosely trapped. In our tests such ones came out up to 1.1 eV deeper than in HSE06, so that charge's energy and levels aren't settled.", "These numbers aren't settled, and are only for information. With the Fermi level at the valence-band top, the formation energy came out at 1.58 eV at a charge of 0. A localised carrier's energy is from an orbital of the distorted cell without it, and moves with its band edge from r²SCAN to HSE06. Counted from the valence-band top, the runs put the level (+1/0) at 2.55 eV.", "With the Fermi level less than 0.96 eV above the valence-band top its energy is below zero, so it would form until it had pushed the Fermi level back.", "Only the nearest neighbours are listed, so longer bonds may be left out. HSE06 often makes so wide a gap too narrow, by a few tenths of an eV or, in the widest, by over 2 eV, so levels may lie further from one edge or both than is given, and one just inside the true gap may be missed. The edges' error also passes into the formation energies of charged states, and of those with a shallow or localised carrier."]}, "run_times": {"this_property": ["Our DFT code, r²SCAN single point (28 atoms, 18 k-points): 23 s on 4 vCPUs (AMD EPYC).", "Our DFT code, HSE06 single point (28 atoms, 18 k-points): 1.9 min on 32 vCPUs (AMD EPYC).", "Our DFT code, r²SCAN single point with band energies (28 atoms, 32 k-points, bands at 4 k-points): 14 s on 16 vCPUs (AMD EPYC).", "Our DFT code, r²SCAN DFPT Γ-point phonons, permittivity and Born charges with their ground state (28 atoms, 24 k-points, further k-points of its own for the field's response): 3.7 min on 16 vCPUs (AMD EPYC).", "pydefect, finite-size charge corrections, 25 runs: 2 to 4 s each on 4 vCPUs, summing to 62 s.", "Its runs, timed or not, include those on the perfect crystal, and any on an element, but not those behind its hull of competing phases."]}}